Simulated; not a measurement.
{"formula": "CsK2NpO5", "space_group": "Immm", "property": "relaxed structure and formation energy", "method": {"name": "r²SCAN", "program": "dft", "known_error": "On compounds of Pa to Cm in our tests, with or without rVV10, it missed over 50 measured formation enthalpies by 0.07 to 0.08 eV per atom and 147 volumes by 2.2% on average."}, "notes": ["A learned potential took the relaxation's first steps, and DFT finished it. No distortion of lower symmetry was looked for, except any that an order of spins or orbitals brings, so the crystal may be unstable against one.", "The values with spin–orbit coupling rest on a further run, with no atom moved. All the others leave it out. With Pa to Cm we haven't tested the coupling's effect on the formation energy against measurement, and it can differ much between functionals and between programs.", "The hull is built from a list of measured and predicted phases of these elements, in the same method. Most of those were relaxed by a learned potential and then loosely by DFT, which in a few left the potential's cell as it was.", "In our tests the cohesive energies of Th to Cm missed by up to 1 eV per atom.", "A label such as O1 counts that element's sites, in the structure's order.", "The formation energy is relative to bcc Cs, bcc K, α-Np and O₂ molecules.", "Our list of phases has no other structure of this formula, so none was compared.", "Neptunium has no stable isotope, so this crystal is radioactive.", "Where empty 5f levels set the gap, that in r²SCAN can be far narrower than a hybrid functional's, and we haven't tested it against measurement.", "With spin–orbit coupling a gap in r²SCAN is usually too narrow, so it needn't be nearer the real one than the gap without."], "values": {"formation_energy_eV_per_atom": -2.426, "energy_above_hull_meV_per_atom": 0, "cohesive_energy_eV_per_atom": 4.75, "band_gap_eV": 1.35, "gap_is_direct": false, "least_direct_gap_eV": 1.38, "density_g_per_cm3": 5.07, "volume_Å3_per_atom": 19.23, "magnetic_order": "none", "formation_energy_with_spin_orbit_eV_per_atom": -2.466, "band_gap_with_spin_orbit_eV": 0.95, "least_direct_gap_with_spin_orbit_eV": 1.04, "dimensions_of_bonding": 3, "is_polar": false, "nearest_neighbours_Å": {"Np–O": 1.94, "K–O": 2.7, "Cs–O": 3.23}, "neighbours": {"Cs": "10 O (8 at 3.23 and 2 at 3.28 Å)", "K": "7 O (2 at 2.70, 1 at 2.74 and 4 at 2.90 Å)", "Np": "6 O (4 at 1.94 and 2 at 2.19 Å) [NpO₆ octahedron, uneven bonds]", "O1": "2 Np at 2.19 Å (180° apart), 2 K at 2.74 Å and 2 Cs at 3.28 Å", "O2": "1 Np at 1.94 Å, 3 K (1 at 2.70 and 2 at 2.90 Å) and 2 Cs at 3.23 Å"}, "shortest_distances_of_other_pairs_Å": {"K–Np": 3.51, "Cs–Np": 3.94, "Cs–K": 3.96, "K–K": 3.98}, "lowest_mixture_of_other_formulas": [{"formula": "K5NpO6", "space_group": "C2/m", "share_of_atoms": 0.333, "formation_energy_eV_per_atom": -2.224, "structure_is_by_analogy": true}, {"formula": "Cs2NpO4", "space_group": "I4/mmm", "share_of_atoms": 0.292, "formation_energy_eV_per_atom": -2.701, "structure_is_from": "the Materials Project"}, {"formula": "K2NpO4", "space_group": "I4/mmm", "share_of_atoms": 0.292, "formation_energy_eV_per_atom": -2.722, "structure_is_from": "the Materials Project"}, {"formula": "CsO2", "space_group": "C2/c", "share_of_atoms": 0.083, "formation_energy_eV_per_atom": -0.957, "structure_is_from": "our own calculations"}], "energy_above_that_mixture_meV_per_atom": -23}, "structure": {"cell": {"a": 4.376, "b": 6.553, "c": 12.072}, "sites": [["Cs", "2a", 0, 0, 0], ["K", "4j", 0.5, 0, 0.273], ["Np", "2c", 0.5, 0.5, 0], ["O", "2d", 0.5, 0, 0.5], ["O", "8l", 0, 0.2065, 0.3843]], "relaxed_in": "r²SCAN", "before_relaxation": {"source": "a calculated one from the Alexandria database", "space_group": "Immm", "cell": {"a": 4.396, "b": 6.636, "c": 12.3}, "sites": [["Cs", "2a", 0, 0, 0], ["K", "4j", 0.5, 0, 0.2731], ["Np", "2c", 0.5, 0.5, 0], ["O", "2d", 0.5, 0, 0.5], ["O", "8l", 0, 0.2062, 0.3852]]}}, "notes_on_the_results": {"notes": ["Through its 6 O, Np shares corners with 2 Np (Np–O–Np 180°). That count leaves out Cs and K.", "The relaxed crystal is itself among the listed phases, one from Alexandria.", "No moments survive from a start with parallel spins.", "The band gap is indirect, from Γ to the zone-boundary point k = (0.5, 0, 0.5). The least direct gap lies at Γ. Here k is in the reciprocal axes of the conventional cell."]}, "run_times": {"relaxation_and_ground_state": ["The learned potential PET-OMat, first guess at the structure, which DFT may not use (9 atoms): 7 s on 4 vCPUs (Intel Xeon).", "r²SCAN single point, 3 runs (9 atoms): from 9 s (45 k-points) to 50 s (48 k-points, spin-polarised) on 4 vCPUs (Intel Xeon), summing to 94 s.", "r²SCAN single point (9 atoms, 48 k-points, spin-polarised): 19 s on 16 vCPUs (AMD EPYC).", "r²SCAN relaxation (9 atoms, 48 k-points, 7 steps): 73 s on 4 vCPUs (Intel Xeon).", "r²SCAN single point with band energies, 2 runs (9 atoms, 48 k-points): 19 s (bands at 27 k-points) and 31 s (bands at 80 k-points) on 4 vCPUs (Intel Xeon).", "r²SCAN+SOC single point with band energies (9 atoms, 45 k-points, bands at 10 k-points): 61 s on 4 vCPUs (Intel Xeon).", "r²SCAN+SOC single point with band energies (9 atoms, 45 k-points, with a search for the band edges over many further k-points): 38 s on 16 vCPUs (AMD EPYC).", "Together these used 34 vCPU-minutes."]}}